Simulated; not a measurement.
{"formula": "LuTiO3", "space_group": "Cc", "property": "Bader charges", "method": {"name": "r²SCAN+U (U = 1.4 eV on Ti), with Bader's analysis of the density", "program": "our DFT code", "known_error": "In our tests on over 100 crystals, our DFT code's and VASP's mean charges of an element differed by 0.01 e in the median, and by about 0.3 e at most, in perchlorates, where our DFT code's match a calculation with all the electrons."}, "notes": ["Sites are numbered by element in the order of the structure's list, and are given only where an element's atoms differ by 0.05 e or more.", "A Bader charge is not an oxidation state: in a salt it's usually smaller, and in an alloy it also counts how the atoms share the space.", "Our own script averages the atoms' charges, and gives any maximum of the density on a bond between two like atoms of a non-metal or metalloid to those atoms.", "The remaining notes are on the crystal's structure and ground state.", "r²SCAN+U can choose the wrong magnetic order, or give one to a crystal that really has none.", "A U can give moments to a compound with one d electron that really has none, as it does the metal SrVO₃, and VO₂, whose ions really pair."], "caution": "The crystal's structure or ground state is in some doubt; see the notes after the results.", "structure": {"cell": {"a": 10.385, "b": 5.989, "c": 11.792, "beta": 90.39}, "sites": [["Lu", "4a", 0, 0.0035, 0], ["Lu", "4a", 0.1619, 0.4967, 0.4563], ["Lu", "4a", 0.328, 0.0053, 0.0021], ["Ti", "4a", 0.1852, 0.1874, 0.7325], ["Ti", "4a", 0.3307, 0.384, 0.2326], ["Ti", "4a", 0.4721, 0.1896, 0.7332], ["O", "4a", 0.0061, 0.0061, 0.7134], ["O", "4a", 0.0082, 0.347, 0.0707], ["O", "4a", 0.1553, 0.4873, 0.2599], ["O", "4a", 0.1634, 0.1467, 0.9023], ["O", "4a", 0.1647, 0.1937, 0.561], ["O", "4a", 0.317, 0.357, 0.0684], ["O", "4a", 0.3311, 0.0185, 0.2086], ["O", "4a", 0.346, 0.3199, 0.3925], ["O", "4a", 0.4795, 0.1804, 0.8968]], "relaxed_in": "r²SCAN+U (U = 1.4 eV on Ti)", "starting_structure": "a guess, made by putting other elements into another crystal's structure, and relaxing or resizing it with learned potentials"}, "values": {"mean_charges_e": {"Lu": 2.21, "Ti": 1.94, "O": -1.38}, "charges_of_unlike_sites_e": {"Ti1": 1.9, "Ti2": 1.97, "Ti3": 1.97, "O1": -1.34, "O2": -1.39, "O3": -1.36, "O4": -1.43, "O5": -1.42, "O6": -1.39, "O7": -1.35, "O8": -1.39, "O9": -1.39}, "mean_basin_volumes_Å3": {"Lu": 11.5, "Ti": 9.3, "O": 13.4}}, "ground_state": {"method": "r²SCAN+U", "program": "our DFT code", "energy_above_hull_meV_per_atom": 21, "magnetic_order": "ferromagnetic", "kind_of_order_is_decided_in_this_method": false}, "notes_on_the_results": {"notes": ["The remaining notes are on the crystal's structure and ground state.", "The crystal lies 21 meV per atom above another structure of this formula, one from the Materials Project in space group Pnma.", "The magnetic order is undecided, since the lowest states are too close to rank with confidence."]}, "run_times": {"this_property": ["Our DFT code, r²SCAN+U single point with Bader charges (30 atoms, 120 k-points, spin-polarised): 2.2 min on 16 vCPUs (AMD EPYC)."]}}